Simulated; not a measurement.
{"formula": "CuPt2S4", "space_group": "P2/m", "property": "point defect", "of": {"defect": "Pt vacancy", "site": ["Pt", "1h", 0.5, 0.5, 0.5]}, "method": {"name": "HSE06 supercell at one k-point, with the atoms held where r²SCAN left them after a search in PBEsol, and corrected for its size", "program": "VASP 6.6.1, with our DFT code for the band gap and the permittivities, and pydefect 0.10.1 for the correction", "known_error": "This sort of defect wasn't checked systematically, but donors' levels deeper than 0.1 eV were 0.3 eV from measured ones on average, and anion vacancies' 0.5 eV."}, "notes": ["The remaining notes are on the crystal's structure and ground state.", "r²SCAN puts Cu's and Ag's filled d levels too high, so such a compound's gap is typically 0.6 to 1.1 eV too narrow, and can close."], "caution": "Some of these results are doubtful; see the notes after them.", "structure": {"cell": {"a": 6.23, "b": 6.931, "c": 6.417, "beta": 115.22}, "sites": [["Cu", "2m", 0.1612, 0, 0.3577], ["Pt", "1b", 0, 0.5, 0], ["Pt", "1h", 0.5, 0.5, 0.5], ["Pt", "2j", 0.5, 0.2484, 0], ["S", "2m", 0.2468, 0, 0.755], ["S", "2n", 0.2366, 0.5, 0.783], ["S", "4o", 0.2834, 0.2676, 0.2308]], "relaxed_in": "r²SCAN", "starting_structure": "a calculated one from the Materials Project"}, "values": {"host_band_gap_eV": 0.9, "stable_charges": [0, -1, -2], "further_charges_may_be_stable": true, "transition_levels": [{"charges": "0/-1", "above_valence_band_eV": 0.19, "below_conduction_band_eV": 0.71}, {"charges": "-1/-2", "above_valence_band_eV": 0.58, "below_conduction_band_eV": 0.33}]}, "ground_state": {"method": "r²SCAN", "program": "our DFT code", "energy_above_hull_meV_per_atom": 0, "magnetic_order": "none"}, "notes_on_the_results": {"notes": ["Charges from +2 to −2 were calculated, in a supercell of 56 atoms whose images lie 9.7 Å apart. There, at one mean-value k-point, away from Γ, VASP relaxed 17 defect structures with PBEsol, and then, with r²SCAN, the best at each charge that the defect held. A relaxation stops, often at its first step in the second functional, once it is predicted to gain under 4 meV more in the first or 8 meV in the second, and that gain is counted. One that runs out of steps may have up to 50 meV left. The size correction (after Kumagai and Oba) uses a static permittivity of 14 to 25 by axis. Of three sites it is on the one that is lowest at a charge of 0, by 0.23 and 1.57 eV in PBEsol. Its other charges were started only there, and on another site its levels may differ.", "VASP then ran HSE06 on three of the defect's structures and on the perfect cell, with the atoms held. Those are the states that were stable in r²SCAN or might become so, and the hybrid hasn't tested any other charge. The valence-band top is the perfect cell's highest level, moved by r²SCAN's step from its k-point to the true top, and the gap of 0.9 eV is HSE06's by our DFT code. These values leave out spin–orbit coupling, which widens the ground state's gap by 0.07 eV.", "As the Fermi level rises through the gap, the defect's charge goes from 0 to −1, then −2. (0/−1) lies 0.19 eV above the valence-band top and 0.71 eV below the conduction-band bottom. (−1/−2) lies 0.58 eV above the valence-band top and 0.33 eV below the conduction-band bottom. No positive state was found to be stable in the gap.", "Counting from the valence-band top, the study from r²SCAN's energies, in the same gap, has (0/−1) at 0.57 eV.", "At a charge of 0, its 4 nearest S (at first 2.33 Å away) move by under 0.05 Å on average. At a charge of −1, with one unpaired electron and 52% of the atoms' spin on four S, its 4 nearest S (at first 2.33 Å away) move by under 0.05 Å on average. At a charge of −2, its 4 nearest S (at first 2.33 Å away) move by under 0.05 Å on average.", "The study in r²SCAN has these doubts, which the hybrid hasn't tested. Two or more of the vacancy's holes can bond the anions around it in many ways, and the search began from few of those. In our tests on cations' vacancies a wider one lowered some states by over 1 eV, and changed the stable charges of 25 of 38, mostly by adding a positive one low in the gap. So at the charges that hold that many holes the energy may be too high, and a stable charge or a level may be missing or wrong."]}, "run_times": {"this_property": ["Our DFT code, r²SCAN single point (14 atoms, 40 k-points): 9 s on 4 vCPUs (AMD EPYC).", "Our DFT code, HSE06 single point with band energies (14 atoms, 72 k-points, bands at 6 k-points): 4.0 min on 16 vCPUs (AMD EPYC).", "Our DFT code, HSE06 single point (14 atoms, 72 k-points): 3.0 min on 16 vCPUs (AMD EPYC).", "Our DFT code, r²SCAN single point with band energies (14 atoms, 90 k-points, bands at 4 k-points): 18 s on 4 vCPUs (AMD EPYC).", "Our DFT code, r²SCAN DFPT Γ-point phonons, permittivity and Born charges with their ground state (14 atoms, 168 k-points, further k-points of its own for the field's response): 4.8 min on 16 vCPUs (AMD EPYC).", "pydefect, finite-size charge corrections, 17 runs: 2 to 3 s each on 4 vCPUs, summing to 45 s.", "Its runs, timed or not, include those on the perfect crystal, and the semilocal search for the defect's structures."]}}